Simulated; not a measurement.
{"formula": "Nb4GaGeC2", "space_group": "P-6m2", "property": "plasma frequency and Fermi velocity", "method": {"name": "r²SCAN", "program": "The DFT code and BoltzTraP2 26.3.1", "known_error": "In our tests on 28 metals, its plasma frequencies missed the measured ones by 13% in the median and were mostly too high, most of all in the magnets Fe and FeSn, at 1.7 and 2.6 times the measured."}, "notes": ["BoltzTraP2 interpolated the bands from 132 irreducible k-points. The sums over the Fermi surface are at 300 K, without spin–orbit coupling. The plasma frequency is Drude's, unscreened. All electrons are taken to have one mean free path λ, which isn't calculated. Correlations that make electrons heavier are left out."], "structure": {"cell": {"a": 3.202, "c": 12.979}, "sites": [["Nb", "2g", 0, 0, 0.3468], ["Nb", "2h", "1/3", "2/3", 0.1635], ["Ga", "1a", 0, 0, 0], ["Ge", "1d", "1/3", "2/3", 0.5], ["C", "2i", "2/3", "1/3", 0.2542]], "relaxed_in": "r²SCAN", "starting_structure": "a calculated one, made by putting other elements into a structure from the Materials Project or the Crystallography Open Database and relaxing it with the learned potential PET-OMat"}, "values": {"plasma_frequency_eV": 4.19, "rms_fermi_velocity_1e5_m_per_s": 5.42, "resistivity_times_mean_free_path_1e-16_ohm_m2": 16.0, "lowest_plasma_frequency_eV": 2.87, "highest_plasma_frequency_eV": 4.71, "resistivity_times_mean_free_path_along_best_axis_1e-16_ohm_m2": 12.7, "resistivity_times_mean_free_path_along_worst_axis_1e-16_ohm_m2": 32.5}, "ground_state": {"method": "r²SCAN", "program": "dft", "energy_above_hull_meV_per_atom": 16, "magnetic_order": "none"}, "notes_on_the_results": {"notes": ["The plasma frequency is 4.71 eV in the ab plane and 2.87 along c, with a root mean square of 4.19. On their own k-mesh, these sums have 0.33 states per eV and atom at the Fermi level.", "The resistivity times λ is 12.7 × 10⁻¹⁶ Ω m² in the ab plane and 32.5 along c, with a harmonic mean of 16.0."]}, "run_times": {"this_property": ["r²SCAN single point with band energies, 2 runs (8 atoms, 432 k-points): 15 s (bands at 81 k-points) and 20 s (bands at 132 k-points) on 4 vCPUs (AMD EPYC).", "r²SCAN single point with band energies (8 atoms, 432 k-points, bands at 320 k-points): 15 s on 16 vCPUs (AMD EPYC).", "BoltzTraP2, band interpolation and Boltzmann transport, 2 runs (8 atoms, 5 bands): 8 s (132 irreducible k-points) and 9 s (81 irreducible k-points) on 4 vCPUs (AMD EPYC).", "Together these used 7.5 vCPU-minutes."]}}